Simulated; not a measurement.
{"formula": "Cu2Al2Se3S", "space_group": "C2", "property": "electronic permittivity and Born charges", "method": {"name": "HSE06 perturbation theory, with the ions held, on the structure from r²SCAN", "program": "dft", "known_error": "In our tests of HSE06 on 19 crystals without moments, the electronic permittivity was typically 2% from the measured one, and at worst 35% too low."}, "notes": ["The indices and the reflectance, at normal incidence, hold well below the gap and above the vibrations, and the polarisability is by Clausius and Mossotti's relation. A single permittivity is a mean over directions, and the single index and the reflectance follow from the mean electronic permittivity. The principal indices are listed lowest first, and the birefringence is their spread.", "Tensors have x along a and y in the plane of a and b, and a Born tensor is that of the atom at its site's listed position, with a row for each direction of the field. An element's sites are numbered in the structure's order.", "The structure's stability wasn't tested in HSE06.", "The remaining notes are on the crystal's structure and ground state.", "r²SCAN puts Cu's and Ag's filled d levels too high, so such a compound's gap is typically 0.6 to 1.1 eV too narrow, and can close."], "values": {"electronic_permittivity": 6.14, "refractive_index": 2.48, "principal_refractive_indices": [2.464, 2.48, 2.49], "birefringence": 0.026, "reflectance_below_the_gap": 0.181, "electronic_polarisability_Å3_per_formula_unit": 25.0, "electronic_permittivity_tensor": [[6.07, 0, 0.02], [0, 6.15, 0], [0.02, 0, 6.2]], "born_charges_e": [{"site": "Cu", "mean": 0.82, "tensor": [[0.82, 0.06, -0.06], [0.03, 0.83, 0.11], [-0.04, 0.03, 0.82]]}, {"site": "Al", "mean": 2.58, "tensor": [[2.64, 0.03, 0.07], [-0.04, 2.53, 0.09], [0.07, -0.1, 2.57]]}, {"site": "Se1", "mean": -1.65, "tensor": [[-1.24, 0, -0.21], [0, -1.55, 0], [-0.28, 0, -2.16]]}, {"site": "Se2", "mean": -1.65, "tensor": [[-1.63, -0.43, -0.1], [-0.48, -1.73, -0.21], [-0.09, -0.26, -1.6]]}, {"site": "S", "mean": -1.84, "tensor": [[-2.41, 0, 0.41], [0, -1.7, 0], [0.42, 0, -1.42]]}]}, "structure": {"cell": {"a": 12.183, "b": 5.519, "c": 5.516, "beta": 116.53}, "sites": [["Cu", "4c", 0.1179, 0, 0.8518], ["Al", "4c", 0.1226, 0.4793, 0.3786], ["Se", "2a", 0, 0.7332, 0], ["Se", "4c", 0.2502, 0.734, 0.7502], ["S", "2b", 0, 0.2471, 0.5]], "relaxed_in": "r²SCAN", "starting_structure": "a calculated one from the Open Quantum Materials Database"}, "ground_state": {"method": "r²SCAN", "program": "dft", "energy_above_hull_meV_per_atom": 4, "magnetic_order": "none"}, "notes_on_the_results": {"notes": ["The field's k-mesh was a little too coarse. So the response is corrected by two thirds of the change that r²SCAN shows from that mesh to a converged one, since HSE06's electronic permittivity changed by about that share in our tests. Uncorrected, its mean is 6.09."]}, "run_times": {"this_property": ["HSE06 single point (8 atoms, 30 k-points): 33 s on 16 vCPUs (AMD EPYC).", "HSE06 DFPT permittivity and Born charges with their ground state, 2 runs (8 atoms): 9.4 min (30 k-points) and 19 min (5×5×5 k-mesh) on 16 vCPUs.", "r²SCAN DFPT permittivity and Born charges with their ground state (8 atoms, 30 k-points): 74 s on 4 vCPUs (AMD EPYC).", "r²SCAN DFPT permittivity and Born charges with their ground state, 2 runs (8 atoms): 82 s (5×5×5 k-mesh) and 2.3 min (96 k-points, 192-point k-mesh for the field's response in a reduced basis) on 16 vCPUs (AMD EPYC).", "Together these used 8.8 vCPU-hours."]}}